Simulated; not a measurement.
{"formula": "BaCa2Zn", "space_group": "I4/mmm", "property": "Bader charges", "method": {"name": "r²SCAN, with Bader's analysis of the density", "program": "our DFT code", "known_error": "In our tests on over 100 crystals, our DFT code's and VASP's mean charges of an element differed by 0.01 e in the median, and by about 0.3 e at most, in perchlorates, where our DFT code's match a calculation with all the electrons."}, "notes": ["Sites are numbered by element in the order of the structure's list, and are given only where an element's atoms differ by 0.05 e or more.", "A Bader charge is not an oxidation state: in a salt it's usually smaller, and in an alloy it also counts how the atoms share the space.", "Our own script averages the atoms' charges, and gives any maximum of the density on a bond between two like atoms of a non-metal or metalloid to those atoms.", "Electrons between the atoms, as in an electride, count as an atom's unless the density has a maximum there."], "structure": {"cell": {"a": 5.538, "c": 19.958}, "sites": [["Ba", "4e", 0, 0, 0.1525], ["Ca", "4c", 0, 0.5, 0], ["Ca", "4e", 0, 0, 0.3389], ["Zn", "4d", 0, 0.5, 0.25]], "relaxed_in": "r²SCAN", "starting_structure": "a calculated one from the Alexandria database"}, "values": {"mean_charges_e": {"Ba": 0.82, "Ca": 0.37, "Zn": -1.56}, "charges_of_unlike_sites_e": {"Ca1": -0.2, "Ca2": 0.94}, "mean_basin_volumes_Å3": {"Ba": 35.2, "Ca": 38.0, "Zn": 41.9}}, "ground_state": {"method": "r²SCAN", "program": "our DFT code", "energy_above_hull_meV_per_atom": 40, "magnetic_order": "none"}, "run_times": {"this_property": ["Our DFT code, r²SCAN single point with Bader charges (8 atoms, 392 k-points): 57 s on 4 vCPUs (Intel Xeon)."]}}